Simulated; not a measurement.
{"formula": "Ba4In2Te2Se5", "space_group": "P4/mbm", "property": "shifts of the vibrations at Γ with pressure", "method": {"name": "harmonic modes at Γ, from force constants by displacements in r²SCAN+rVV10, in cells with 2% less and more volume, with the shape and atoms relaxed", "program": "The DFT code, with our own scripts for the modes and their slopes", "known_error": "In our tests on 14 insulators without moments, half of 62 measured slopes, all under 10 cm⁻¹ per GPa, were met within 0.4, and nine in ten within 1.1."}, "notes": ["A Grüneisen parameter is −d ln ν/d ln V, and a slope is that times the frequency over the bulk modulus, both at zero pressure and 0 K.", "Under 50 cm⁻¹ neither a Grüneisen parameter nor a slope counts as a value, since a small error in the forces can change them much.", "In our tests, two codes' Grüneisen parameters differed by up to 0.15 for lines above 170 cm⁻¹, and mostly by up to 0.4 for those from 90 to 150, and none under 90 was compared. For a line near 90 cm⁻¹ that pressure softens fast, they were −5.9 and −4.4.", "Polar modes are taken at their transverse frequencies.", "The values leave out spin–orbit coupling.", "The remaining notes are on the crystal's structure and ground state.", "The gap in r²SCAN+rVV10 is typically 20 to 30% too narrow, by our tests.", "With spin–orbit coupling a gap in r²SCAN+rVV10 is usually too narrow, so it needn't be nearer the real one than the gap without."], "caution": "The crystal's structure or ground state is in some doubt; see the notes after the results.", "values": {"highest_mode_slope_cm-1_per_GPa": 5.1, "highest_mode_gruneisen_parameter": 0.71, "least_gruneisen_parameter_of_modes_from_50_cm-1": 0.1, "modes": [{"frequency_cm-1": 44, "symmetry": "Eg", "allowed_in": "Raman", "gruneisen_parameter": null, "slope_cm-1_per_GPa": null, "kinetic_energy_and_motion": "Ba 51%, Se 27%, In 18%"}, {"frequency_cm-1": 45, "symmetry": "Eu", "allowed_in": "infrared", "gruneisen_parameter": null, "slope_cm-1_per_GPa": null, "kinetic_energy_and_motion": "In 31%, Ba 29%, Te 26%"}, {"frequency_cm-1": 49, "symmetry": "Eg", "allowed_in": "Raman", "gruneisen_parameter": null, "slope_cm-1_per_GPa": null, "kinetic_energy_and_motion": "In 38%, Te 35%, Se 17%"}, {"frequency_cm-1": 54, "symmetry": "B1g", "allowed_in": "Raman", "gruneisen_parameter": 2.5, "slope_cm-1_per_GPa": 4.0, "kinetic_energy_and_motion": "Te 96%"}, {"frequency_cm-1": 56, "symmetry": "Eu", "allowed_in": "infrared", "gruneisen_parameter": 2.3, "slope_cm-1_per_GPa": 3.8, "kinetic_energy_and_motion": "Te 53%, Se 19%"}, {"frequency_cm-1": 58, "symmetry": "A1u", "allowed_in": "neither Raman nor infrared", "gruneisen_parameter": 1.3, "slope_cm-1_per_GPa": 2.2, "kinetic_energy_and_motion": "Ba 89%"}, {"frequency_cm-1": 59, "symmetry": "B1u", "allowed_in": "neither Raman nor infrared", "gruneisen_parameter": 1.4, "slope_cm-1_per_GPa": 2.5, "kinetic_energy_and_motion": "Te 49%, In 33%"}, {"frequency_cm-1": 60, "symmetry": "Eg", "allowed_in": "Raman", "gruneisen_parameter": 1.8, "slope_cm-1_per_GPa": 3.3, "kinetic_energy_and_motion": "Ba 75%, Se 17%"}, {"frequency_cm-1": 62, "symmetry": "A2u", "allowed_in": "infrared", "gruneisen_parameter": 2.0, "slope_cm-1_per_GPa": 3.6, "kinetic_energy_and_motion": "Ba 60%, Te 16%, In 16%"}, {"frequency_cm-1": 64, "symmetry": "Eu", "allowed_in": "infrared", "gruneisen_parameter": 1.1, "slope_cm-1_per_GPa": 2.0, "kinetic_energy_and_motion": "Ba 52%, Se 22%, Te 18%"}, {"frequency_cm-1": 65, "symmetry": "A2g", "allowed_in": "neither Raman nor infrared", "gruneisen_parameter": 1.5, "slope_cm-1_per_GPa": 3.0, "kinetic_energy_and_motion": "Te 88%"}, {"frequency_cm-1": 67, "symmetry": "Eg", "allowed_in": "Raman", "gruneisen_parameter": 0.1, "slope_cm-1_per_GPa": 0.2, "kinetic_energy_and_motion": "Ba 50%, In 22%, Se 18%"}, {"frequency_cm-1": 68, "symmetry": "Eu", "allowed_in": "infrared", "gruneisen_parameter": 1.4, "slope_cm-1_per_GPa": 2.8, "kinetic_energy_and_motion": "Ba 80%"}, {"frequency_cm-1": 71, "symmetry": "A2g", "allowed_in": "neither Raman nor infrared", "gruneisen_parameter": 2.0, "slope_cm-1_per_GPa": 4.2, "kinetic_energy_and_motion": "Ba 88%"}, {"frequency_cm-1": 76, "symmetry": "Eu", "allowed_in": "infrared", "gruneisen_parameter": 1.2, "slope_cm-1_per_GPa": 2.6, "kinetic_energy_and_motion": "Ba 46%, Se 27%"}, {"frequency_cm-1": 77, "symmetry": "B1g", "allowed_in": "Raman", "gruneisen_parameter": 1.8, "slope_cm-1_per_GPa": 4.1, "kinetic_energy_and_motion": "Ba 97%"}, {"frequency_cm-1": 77, "symmetry": "B2g", "allowed_in": "Raman", "gruneisen_parameter": 0.3, "slope_cm-1_per_GPa": 0.7, "kinetic_energy_and_motion": "Se 37%, In 30%, Te 24%"}, {"frequency_cm-1": 78, "symmetry": "B1u", "allowed_in": "neither Raman nor infrared", "gruneisen_parameter": 1.4, "slope_cm-1_per_GPa": 3.2, "kinetic_energy_and_motion": "Ba 84%"}, {"frequency_cm-1": 79, "symmetry": "A1g", "allowed_in": "Raman", "gruneisen_parameter": 1.2, "slope_cm-1_per_GPa": 2.9, "kinetic_energy_and_motion": "Ba 80%, Se 20%"}, {"frequency_cm-1": 85, "symmetry": "Eg", "allowed_in": "Raman", "gruneisen_parameter": 2.6, "slope_cm-1_per_GPa": 6.5, "kinetic_energy_and_motion": "Se 62%, Ba 34%"}, {"frequency_cm-1": 86, "symmetry": "Eu", "allowed_in": "infrared", "gruneisen_parameter": 2.5, "slope_cm-1_per_GPa": 6.5, "kinetic_energy_and_motion": "Se 50%, Ba 46%"}, {"frequency_cm-1": 88, "symmetry": "A1g", "allowed_in": "Raman", "gruneisen_parameter": 0.5, "slope_cm-1_per_GPa": 1.3, "kinetic_energy_and_motion": "In 29%, Ba 29%, Te 27%"}, {"frequency_cm-1": 89, "symmetry": "A1u", "allowed_in": "neither Raman nor infrared", "gruneisen_parameter": 1.3, "slope_cm-1_per_GPa": 3.5, "kinetic_energy_and_motion": "Se 100%"}, {"frequency_cm-1": 90, "symmetry": "B2u", "allowed_in": "neither Raman nor infrared", "gruneisen_parameter": 2.0, "slope_cm-1_per_GPa": 5.4, "kinetic_energy_and_motion": "Se 100%"}, {"frequency_cm-1": 93, "symmetry": "B1g", "allowed_in": "Raman", "gruneisen_parameter": 2.0, "slope_cm-1_per_GPa": 5.5, "kinetic_energy_and_motion": "Se 94%"}, {"frequency_cm-1": 96, "symmetry": "A2u", "allowed_in": "infrared", "gruneisen_parameter": 1.3, "slope_cm-1_per_GPa": 3.6, "kinetic_energy_and_motion": "Ba 68%, Te 27%"}, {"frequency_cm-1": 98, "symmetry": "Eu", "allowed_in": "infrared", "gruneisen_parameter": 1.8, "slope_cm-1_per_GPa": 5.3, "kinetic_energy_and_motion": "Se 55%, Ba 24%"}, {"frequency_cm-1": 101, "symmetry": "B1u", "allowed_in": "neither Raman nor infrared", "gruneisen_parameter": 1.7, "slope_cm-1_per_GPa": 5.0, "kinetic_energy_and_motion": "Se 89%"}, {"frequency_cm-1": 101, "symmetry": "Eg", "allowed_in": "Raman", "gruneisen_parameter": 1.4, "slope_cm-1_per_GPa": 4.3, "kinetic_energy_and_motion": "Se 44%, Ba 40%, In 16%"}, {"frequency_cm-1": 103, "symmetry": "A2u", "allowed_in": "infrared", "gruneisen_parameter": 1.3, "slope_cm-1_per_GPa": 4.0, "kinetic_energy_and_motion": "Se 85%"}, {"frequency_cm-1": 103, "symmetry": "A1g", "allowed_in": "Raman", "gruneisen_parameter": 1.3, "slope_cm-1_per_GPa": 4.0, "kinetic_energy_and_motion": "Ba 62%, Te 16%"}, {"frequency_cm-1": 104, "symmetry": "Eg", "allowed_in": "Raman", "gruneisen_parameter": 1.9, "slope_cm-1_per_GPa": 6.0, "kinetic_energy_and_motion": "Se 46%, Ba 39%"}, {"frequency_cm-1": 105, "symmetry": "A2g", "allowed_in": "neither Raman nor infrared", "gruneisen_parameter": 0.9, "slope_cm-1_per_GPa": 3.0, "kinetic_energy_and_motion": "Se 73%, Ba 24%"}, {"frequency_cm-1": 109, "symmetry": "B2g", "allowed_in": "Raman", "gruneisen_parameter": 1.2, "slope_cm-1_per_GPa": 3.9, "kinetic_energy_and_motion": "Se 78%"}, {"frequency_cm-1": 110, "symmetry": "Eu", "allowed_in": "infrared", "gruneisen_parameter": 1.4, "slope_cm-1_per_GPa": 4.7, "kinetic_energy_and_motion": "Se 46%, Ba 38%"}, {"frequency_cm-1": 112, "symmetry": "A2g", "allowed_in": "neither Raman nor infrared", "gruneisen_parameter": 1.5, "slope_cm-1_per_GPa": 5.1, "kinetic_energy_and_motion": "Ba 82%, Se 17%"}, {"frequency_cm-1": 117, "symmetry": "A1g", "allowed_in": "Raman", "gruneisen_parameter": 1.1, "slope_cm-1_per_GPa": 4.0, "kinetic_energy_and_motion": "Se 68%, Ba 24%"}, {"frequency_cm-1": 119, "symmetry": "B2g", "allowed_in": "Raman", "gruneisen_parameter": 1.2, "slope_cm-1_per_GPa": 4.1, "kinetic_energy_and_motion": "Ba 79%, Te 19%"}, {"frequency_cm-1": 128, "symmetry": "A2u", "allowed_in": "infrared", "gruneisen_parameter": 0.1, "slope_cm-1_per_GPa": 0.4, "kinetic_energy_and_motion": "Se 81%"}, {"frequency_cm-1": 132, "symmetry": "Eu", "allowed_in": "infrared", "gruneisen_parameter": 1.6, "slope_cm-1_per_GPa": 6.4, "kinetic_energy_and_motion": "Se 77%, Ba 18%"}, {"frequency_cm-1": 137, "symmetry": "A1u", "allowed_in": "neither Raman nor infrared", "gruneisen_parameter": 0.4, "slope_cm-1_per_GPa": 1.8, "kinetic_energy_and_motion": "Se 89%"}, {"frequency_cm-1": 138, "symmetry": "B1u", "allowed_in": "neither Raman nor infrared", "gruneisen_parameter": 0.4, "slope_cm-1_per_GPa": 1.7, "kinetic_energy_and_motion": "Te 44%, In 39%, Se 16%"}, {"frequency_cm-1": 138, "symmetry": "Eu", "allowed_in": "infrared", "gruneisen_parameter": 1.6, "slope_cm-1_per_GPa": 6.5, "kinetic_energy_and_motion": "Se 86%"}, {"frequency_cm-1": 140, "symmetry": "Eg", "allowed_in": "Raman", "gruneisen_parameter": 0.8, "slope_cm-1_per_GPa": 3.3, "kinetic_energy_and_motion": "In 51%, Te 47%"}, {"frequency_cm-1": 149, "symmetry": "A2u", "allowed_in": "infrared", "gruneisen_parameter": 0.5, "slope_cm-1_per_GPa": 2.0, "kinetic_energy_and_motion": "Te 31%, In 30%, Se 21%"}, {"frequency_cm-1": 157, "symmetry": "A1g", "allowed_in": "Raman", "gruneisen_parameter": 0.6, "slope_cm-1_per_GPa": 2.9, "kinetic_energy_and_motion": "Te 47%, Se 27%, In 23%"}, {"frequency_cm-1": 162, "symmetry": "B2g", "allowed_in": "Raman", "gruneisen_parameter": 0.7, "slope_cm-1_per_GPa": 3.5, "kinetic_energy_and_motion": "Te 48%, In 24%, Se 20%"}, {"frequency_cm-1": 175, "symmetry": "Eu", "allowed_in": "infrared", "gruneisen_parameter": 0.51, "slope_cm-1_per_GPa": 2.7, "kinetic_energy_and_motion": "In 53%, Te 44%"}, {"frequency_cm-1": 216, "symmetry": "Eg", "allowed_in": "Raman", "gruneisen_parameter": 1.0, "slope_cm-1_per_GPa": 6.4, "kinetic_energy_and_motion": "Se 67%, In 33%; stretches In–Se"}, {"frequency_cm-1": 220, "symmetry": "B1u", "allowed_in": "neither Raman nor infrared", "gruneisen_parameter": 0.87, "slope_cm-1_per_GPa": 5.7, "kinetic_energy_and_motion": "Se 73%, In 26%; stretches In–Se"}, {"frequency_cm-1": 221, "symmetry": "A2u", "allowed_in": "infrared", "gruneisen_parameter": 0.83, "slope_cm-1_per_GPa": 5.4, "kinetic_energy_and_motion": "Se 71%, In 28%; stretches In–Se"}, {"frequency_cm-1": 222, "symmetry": "Eu", "allowed_in": "infrared", "gruneisen_parameter": 0.91, "slope_cm-1_per_GPa": 6.0, "kinetic_energy_and_motion": "Se 67%, In 32%; stretches In–Se"}, {"frequency_cm-1": 232, "symmetry": "B2g", "allowed_in": "Raman", "gruneisen_parameter": 0.76, "slope_cm-1_per_GPa": 5.2, "kinetic_energy_and_motion": "Se 64%, In 33%; stretches In–Se"}, {"frequency_cm-1": 241, "symmetry": "A1g", "allowed_in": "Raman", "gruneisen_parameter": 0.71, "slope_cm-1_per_GPa": 5.1, "kinetic_energy_and_motion": "Se 59%, In 38%; stretches In–Se"}], "bulk_modulus_GPa": 34, "percent_change_of_axes_for_1_percent_of_volume": {"a": 0.37, "c": 0.27}}, "structure": {"cell": {"a": 8.605, "c": 11.338}, "sites": [["Ba", "4e", 0, 0, 0.2867], ["Ba", "4g", 0.155, 0.655, 0], ["In", "4f", 0, 0.5, 0.345], ["Te", "4h", 0.1815, 0.6815, 0.5], ["Se", "2a", 0, 0, 0], ["Se", "8k", 0.3408, 0.8408, 0.1977]], "relaxed_in": "r²SCAN+rVV10", "starting_structure": "a calculated one from the Materials Project"}, "ground_state": {"method": "r²SCAN+rVV10", "program": "dft", "energy_above_hull_meV_per_atom": 0, "magnetic_order": "none"}, "notes_on_the_results": {"notes": ["A separate calculation of its harmonic spectrum, by frozen waves, found no imaginary mode at its own wavevectors.", "The remaining notes are on the crystal's structure and ground state.", "The ground state's band edges weren't searched for again with spin–orbit coupling, so its gap with that may be too wide."]}, "run_times": {"this_property": ["r²SCAN+rVV10 relaxation in a fixed cell, 5 runs (26 atoms, 54 k-points): from 28 s (3 steps) to 57 s (5 steps) on 16 vCPUs (AMD EPYC), summing to 3.3 min.", "r²SCAN+rVV10 finite-difference Γ-point phonons with their ground state, 3 runs (26 atoms, 36 k-points): 5.4 to 13 min each on 16 vCPUs (Intel Xeon), summing to 30 min.", "Together these used 8.9 vCPU-hours."]}}